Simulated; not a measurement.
{"formula": "FrIn4Br5", "space_group": "C2/m", "property": "electric field gradients and quadrupole couplings", "method": {"name": "r²SCAN+rVV10", "program": "dft", "known_error": "In our tests on 74 crystals, 83 quadrupole couplings of various elements lay typically 10% from the measured ones, and within 25% four times in five, though small ones can be far off."}, "notes": ["The gradients are for atoms at rest. Vzz is the tensor's principal value of largest size. A coupling is the size of eQVzz/h, for the isotope's tabulated quadrupole moment Q (Stone, IAEA, INDC(NDS)-0833, 2021). A site's number counts its element's sites in the structure's order.", "Spin–orbit coupling is left out, which can move the gradients at and beside In. In our tests it moved some heavy elements' by next to nothing, and Bi's in Bi₂Se₃ by over half.", "We haven't compared a gradient at Fr with measurement, so the known error doesn't cover it.", "The remaining notes are on the crystal's structure and ground state.", "Nearly all the compounds of Fr from which the hull is built are copies of like elements' compounds, so a missing competing phase is likelier than usual.", "The gap of a halide in r²SCAN+rVV10 is typically 25 to 35% too narrow, by our tests."], "caution": "Some of these results are doubtful; see the notes after them.", "values": {"sites": {"Fr": {"Vzz_1e21_V_per_m2": 8.31, "asymmetry": 0.92}, "In1": {"Vzz_1e21_V_per_m2": 1.51, "asymmetry": 0.16, "isotope": "115In", "quadrupole_coupling_size_MHz": 28.3, "highest_NQR_line_MHz": 4.7}, "In2": {"Vzz_1e21_V_per_m2": -1.63, "asymmetry": 0.73, "isotope": "115In", "quadrupole_coupling_size_MHz": 30.4, "highest_NQR_line_MHz": 4.84}, "Br1": {"Vzz_1e21_V_per_m2": -1.58, "asymmetry": 1.0, "isotope": "79Br", "quadrupole_coupling_size_MHz": 11.8, "highest_NQR_line_MHz": 6.81}, "Br2": {"Vzz_1e21_V_per_m2": -1.23, "asymmetry": 0.33, "Vzz_axis": "at 42° to its shortest bond (to In)", "isotope": "79Br", "quadrupole_coupling_size_MHz": 9.15, "highest_NQR_line_MHz": 4.66}, "Br3": {"Vzz_1e21_V_per_m2": -2.23, "asymmetry": 0.04, "Vzz_axis": "at 65° to its shortest bond (to In)", "isotope": "79Br", "quadrupole_coupling_size_MHz": 16.6, "highest_NQR_line_MHz": 8.32}}}, "structure": {"cell": {"a": 15.393, "b": 4.795, "c": 11.69, "beta": 119.18}, "sites": [["Fr", "2a", 0, 0, 0], ["In", "4i", 0.2015, 0, 0.7875], ["In", "4i", 0.4036, 0, 0.5987], ["Br", "2c", 0, 0, 0.5], ["Br", "4i", 0.2087, 0, 0.3302], ["Br", "4i", 0.3781, 0, 0.1076]], "relaxed_in": "r²SCAN+rVV10", "starting_structure": "a guess, made by putting other elements into another crystal's structure, with its cell estimated from like compounds, by learned potentials and a fit to DFT's volumes"}, "ground_state": {"method": "r²SCAN+rVV10", "program": "dft", "energy_above_hull_meV_per_atom": 88, "magnetic_order": "none"}, "notes_on_the_results": {"notes": ["By Löwdin's projections, Br1's p orbital along the axis of Vzz holds 1.79 electrons, and the two across it 1.77 each on average; Br2's p orbital along the axis of Vzz holds 1.82 electrons, and the two across it 1.79 each on average; Br3's p orbital along the axis of Vzz holds 1.84 electrons, and the two across it 1.82 each on average. These counts move charge from anions to cations, so they compare only between sites with like neighbours, and to about 0.03 electron. In our tests an imbalance of under 0.2 electron followed the gradient poorly.", "Where the asymmetry is near 1, Vzz's sign and axis say little."]}, "run_times": {"this_property": ["r²SCAN+rVV10 single point with electric field gradients (10 atoms, 108 k-points): 15 s on 16 vCPUs (Intel Xeon).", "r²SCAN+rVV10 single point (10 atoms, 108 k-points): 15 s on 16 vCPUs (Intel Xeon).", "Together these used 8.0 vCPU-minutes."]}}